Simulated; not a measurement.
{"formula": "GaSi2HS", "space_group": "R3m", "property": "electric field gradients and quadrupole couplings", "method": {"name": "r²SCAN+rVV10", "program": "dft", "known_error": "In our tests on 74 crystals, 83 quadrupole couplings of various elements lay typically 10% from the measured ones, and within 25% four times in five, though small ones can be far off."}, "notes": ["The gradients are for atoms at rest. Vzz is the tensor's principal value of largest size. A coupling is the size of eQVzz/h, for the isotope's tabulated quadrupole moment Q (Stone, IAEA, INDC(NDS)-0833, 2021). A site's number counts its element's sites in the structure's order.", "Our tests had no ²H.", "The remaining notes are on the crystal's structure and ground state.", "The gap in r²SCAN+rVV10 is typically 20 to 30% too narrow, by our tests."], "values": {"sites": {"Ga": {"Vzz_1e21_V_per_m2": -9.19, "asymmetry": 0.0, "Vzz_axis": "along c (towards a neighbouring Si)", "isotope": "69Ga", "quadrupole_coupling_size_MHz": 38.0, "highest_NQR_line_MHz": 19.0}, "Si1": {"Vzz_1e21_V_per_m2": 0.85, "asymmetry": 0.0}, "Si2": {"Vzz_1e21_V_per_m2": -0.88, "asymmetry": 0.0}, "H": {"Vzz_1e21_V_per_m2": 1.38, "asymmetry": 0.0, "isotope": "2H", "quadrupole_coupling_size_MHz": 0.095, "highest_NQR_line_MHz": 0.072}, "S": {"Vzz_1e21_V_per_m2": -9.12, "asymmetry": 0.0, "isotope": "33S", "quadrupole_coupling_size_MHz": 15.3, "highest_NQR_line_MHz": 7.65}}}, "structure": {"cell": {"a": 3.746, "c": 23.889}, "sites": [["Ga", "3a", 0, 0, 0], ["Si", "3a", 0, 0, 0.0998], ["Si", "3a", 0, 0, 0.7998], ["H", "3a", 0, 0, 0.8623], ["S", "3a", 0, 0, 0.2916]], "relaxed_in": "r²SCAN+rVV10", "starting_structure": "a calculated one from the Alexandria database"}, "ground_state": {"method": "r²SCAN+rVV10", "program": "dft", "energy_above_hull_meV_per_atom": 49, "magnetic_order": "none"}, "notes_on_the_results": {"notes": ["By Löwdin's projections, Ga's p orbital along the axis of Vzz holds 0.68 electrons, and the two across it 0.50 each on average. These counts move charge from anions to cations, so they compare only between sites with like neighbours, and to about 0.03 electron. In our tests an imbalance of under 0.2 electron followed the gradient poorly."]}, "run_times": {"this_property": ["r²SCAN+rVV10 single point with electric field gradients (5 atoms, 400 k-points): 11 s on 4 vCPUs (Intel Xeon).", "r²SCAN+rVV10 single point (5 atoms, 400 k-points): 12 s on 4 vCPUs (Intel Xeon).", "Together these used 92 vCPU-seconds."]}}